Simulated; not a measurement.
{"formula": "CsGdZnTe3", "space_group": "Cmcm", "property": "infrared spectrum", "method": {"name": "r²SCAN+rVV10, from the harmonic vibrations at Γ and the Born charges, with those charges from Berry phases, and with the electronic permittivity in PBEsol", "program": "dft", "known_error": "In our tests of r²SCAN on 200 measured infrared and Raman lines of 41 crystals, half of the frequencies were within 1.6% and nine in ten within 7%, soft ones worst, but no intensity was compared with a measurement; none of those tests was on a magnet."}, "notes": ["By symmetry, the optical modes are 5Ag + 4B1g + B2g + 5B3g, seen in Raman spectra alone; 6B1u + 6B2u + 4B3u, seen in infrared spectra alone; and 2Au, seen in neither.", "Only a few kinds of bond are examined in naming a mode's motion, so it may also stretch others.", "The magnetic order has less symmetry than the atoms, and the modes are averaged over its domains, so any splitting that it causes is left out.", "The lines are at their harmonic, transverse frequencies. Stability away from Γ wasn't calculated. Intensities are areas, averaged over directions and for a mole of the formula as it's written. A relative one has the largest as 100, and is null where symmetry forbids the line. Brackets give the direction of the field that is absorbed. Only the main shares of the kinetic energy are given.", "The values leave out spin–orbit coupling.", "The remaining notes are on the crystal's structure and ground state.", "The gap in r²SCAN+rVV10 is typically 20 to 30% too narrow, by our tests.", "With spin–orbit coupling a gap in r²SCAN+rVV10 is usually too narrow, so it needn't be nearer the real one than the gap without.", "r²SCAN+rVV10 can choose the wrong magnetic order, or give one to a crystal that really has none."], "caution": "Some of these results are doubtful; see the notes after them.", "values": {"infrared_active_lines": 16, "strongest_line_cm-1": 107, "its_intensity_km_per_mol": 233, "total_intensity_km_per_mol": 795, "highest_polar_longitudinal_frequency_cm-1": 194, "lines": [{"frequency_cm-1": 27, "symmetry": "B1u (∥ c)", "relative_intensity": 0, "raman_active": false, "kinetic_energy": "Te 40%, Gd 29%, Cs 29%"}, {"frequency_cm-1": 39, "symmetry": "Au", "relative_intensity": null, "raman_active": false, "kinetic_energy": "Te 53%, Gd 47%"}, {"frequency_cm-1": 42, "symmetry": "B1g", "relative_intensity": null, "raman_active": true, "kinetic_energy": "Cs 57%, Te 29%"}, {"frequency_cm-1": 44, "symmetry": "Ag", "relative_intensity": null, "raman_active": true, "kinetic_energy": "Te 48%, Cs 31%, Zn 21%"}, {"frequency_cm-1": 46, "symmetry": "B3g", "relative_intensity": null, "raman_active": true, "kinetic_energy": "Cs 94%"}, {"frequency_cm-1": 55, "symmetry": "B3u (∥ a)", "relative_intensity": 0, "raman_active": false, "kinetic_energy": "Cs 52%, Gd 25%, Te 20%"}, {"frequency_cm-1": 59, "symmetry": "B1u (∥ c)", "relative_intensity": 1, "raman_active": false, "kinetic_energy": "Cs 50%, Te 27%, Gd 23%"}, {"frequency_cm-1": 61, "symmetry": "B3u (∥ a)", "relative_intensity": 1, "raman_active": false, "kinetic_energy": "Te 38%, Zn 30%, Cs 29%"}, {"frequency_cm-1": 61, "symmetry": "B1g", "relative_intensity": null, "raman_active": true, "kinetic_energy": "Cs 40%, Te 32%, Zn 28%"}, {"frequency_cm-1": 61, "symmetry": "B3g", "relative_intensity": null, "raman_active": true, "kinetic_energy": "Te 72%, Zn 26%"}, {"frequency_cm-1": 62, "symmetry": "B2u (∥ b)", "relative_intensity": 0, "raman_active": false, "kinetic_energy": "Te 62%, Gd 20%, Zn 19%"}, {"frequency_cm-1": 66, "symmetry": "Ag", "relative_intensity": null, "raman_active": true, "kinetic_energy": "Cs 64%, Te 27%"}, {"frequency_cm-1": 67, "symmetry": "B1u (∥ c)", "relative_intensity": 18, "raman_active": false, "kinetic_energy": "Te 51%, Gd 33%"}, {"frequency_cm-1": 70, "symmetry": "B2u (∥ b)", "relative_intensity": 15, "raman_active": false, "kinetic_energy": "Cs 80%"}, {"frequency_cm-1": 92, "symmetry": "B2g", "relative_intensity": null, "raman_active": true, "kinetic_energy": "Te 100%"}, {"frequency_cm-1": 95, "symmetry": "B1g", "relative_intensity": null, "raman_active": true, "kinetic_energy": "Te 96%"}, {"frequency_cm-1": 100, "symmetry": "B2u (∥ b)", "relative_intensity": 0, "raman_active": false, "kinetic_energy": "Gd 66%, Te 17%, Zn 17%"}, {"frequency_cm-1": 107, "symmetry": "Au", "relative_intensity": null, "raman_active": false, "kinetic_energy": "Gd 53%, Te 47%"}, {"frequency_cm-1": 107, "symmetry": "B3u (∥ a)", "relative_intensity": 100, "raman_active": false, "kinetic_energy": "Gd 50%, Te 49%"}, {"frequency_cm-1": 108, "symmetry": "B3g", "relative_intensity": null, "raman_active": true, "kinetic_energy": "Te 95%"}, {"frequency_cm-1": 114, "symmetry": "Ag", "relative_intensity": null, "raman_active": true, "kinetic_energy": "Te 95%"}, {"frequency_cm-1": 119, "symmetry": "B1g", "relative_intensity": null, "raman_active": true, "kinetic_energy": "Zn 57%, Te 42%", "motion": "stretches Zn–Te"}, {"frequency_cm-1": 121, "symmetry": "B2u (∥ b)", "relative_intensity": 1, "raman_active": false, "kinetic_energy": "Te 86%"}, {"frequency_cm-1": 121, "symmetry": "B3u (∥ a)", "relative_intensity": 43, "raman_active": false, "kinetic_energy": "Zn 58%, Te 42%", "motion": "stretches Zn–Te"}, {"frequency_cm-1": 123, "symmetry": "Ag", "relative_intensity": null, "raman_active": true, "kinetic_energy": "Te 96%"}, {"frequency_cm-1": 126, "symmetry": "B1u (∥ c)", "relative_intensity": 72, "raman_active": false, "kinetic_energy": "Gd 48%, Te 39%"}, {"frequency_cm-1": 136, "symmetry": "B3g", "relative_intensity": null, "raman_active": true, "kinetic_energy": "Te 99%"}, {"frequency_cm-1": 140, "symmetry": "B1u (∥ c)", "relative_intensity": 43, "raman_active": false, "kinetic_energy": "Te 63%, Gd 37%"}, {"frequency_cm-1": 144, "symmetry": "B2u (∥ b)", "relative_intensity": 11, "raman_active": false, "kinetic_energy": "Gd 60%, Te 38%"}, {"frequency_cm-1": 161, "symmetry": "Ag", "relative_intensity": null, "raman_active": true, "kinetic_energy": "Zn 67%, Te 33%", "motion": "stretches Zn–Te"}, {"frequency_cm-1": 181, "symmetry": "B2u (∥ b)", "relative_intensity": 16, "raman_active": false, "kinetic_energy": "Zn 53%, Te 31%, Gd 16%", "motion": "stretches Zn–Te"}, {"frequency_cm-1": 187, "symmetry": "B3g", "relative_intensity": null, "raman_active": true, "kinetic_energy": "Zn 72%, Te 28%", "motion": "stretches Zn–Te"}, {"frequency_cm-1": 188, "symmetry": "B1u (∥ c)", "relative_intensity": 20, "raman_active": false, "kinetic_energy": "Zn 64%, Te 27%", "motion": "stretches Zn–Te"}]}, "structure": {"cell": {"a": 4.413, "b": 16.711, "c": 11.714}, "sites": [["Cs", "4c", 0, 0.2563, 0.25], ["Gd", "4a", 0, 0, 0], ["Zn", "4c", 0, 0.5403, 0.25], ["Te", "4c", 0, 0.9419, 0.25], ["Te", "8f", 0, 0.376, 0.5592]], "relaxed_in": "r²SCAN+rVV10", "starting_structure": "a measured one from the Crystallography Open Database"}, "ground_state": {"method": "r²SCAN+rVV10", "program": "dft", "energy_above_hull_meV_per_atom": 0, "magnetic_order": "antiferromagnetic"}, "notes_on_the_results": {"notes": ["HSE06 gave no electronic permittivity. The response to a field didn't converge with the k-points of our usual mesh, and no finer one was run. So PBEsol stood in for HSE06. In our tests PBEsol+U's value was 8 to 34% above HSE06's in seven magnets, and 81% in one with a narrow gap, so it doesn't compare well with another crystal's in HSE06.", "The Born charges, as means over directions and each element's atoms, are 1.41 for Cs, 3.56 for Gd, 1.55 for Zn and −2.17 for Te. A line's dipole needn't follow from the mean Born charges, since their principal values run from 1.09 to 1.90 for Cs, from 1.52 to 4.70 for Gd, from 0.74 to 2.00 for Zn and from −3.32 to −1.11 for Te.", "The remaining notes are on the crystal's structure and ground state.", "The ground state's band edges weren't searched for again with spin–orbit coupling, so its gap with that may be too wide."]}, "run_times": {"this_property": ["r²SCAN+rVV10 finite-difference Γ-point phonons with their ground state (24 atoms, 20 k-points, spin-polarised): 10 min on 16 vCPUs (AMD EPYC).", "r²SCAN+rVV10 single point with Berry-phase polarisation, 22 runs (24 atoms, 48 k-points, spin-polarised): 29 s to 3.4 min each on 16 vCPUs, summing to 36 min.", "HSE06 single point (24 atoms, 6 k-points, spin-polarised): 73 s on 16 vCPUs (AMD EPYC).", "HSE06 DFPT permittivity and Born charges with their ground state (24 atoms, 6 k-points, spin-polarised): 70 min on 32 vCPUs (AMD EPYC).", "PBEsol single point (24 atoms, 12 k-points, spin-polarised): 33 s on 4 vCPUs (AMD EPYC).", "PBEsol single point (24 atoms, 48 k-points, spin-polarised): 20 s on 16 vCPUs (AMD EPYC).", "PBEsol single point with band energies, 2 runs (24 atoms, 48 k-points, spin-polarised): 38 s (bands at 36 k-points) and 82 s (bands at 87 k-points) on 16 vCPUs (AMD EPYC).", "PBEsol DFPT permittivity and Born charges with their ground state (24 atoms, 36 k-points, further k-points of its own for the field's response, spin-polarised): 5.1 min on 16 vCPUs (AMD EPYC).", "Together these used 52 vCPU-hours."]}}